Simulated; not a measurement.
{"formula": "Ba3ZnON2", "space_group": "P4/mmm", "property": "point defect", "of": {"defect": "C on N's site"}, "method": {"name": "r²SCAN supercell at one k-point, searched from several starting structures in PBEsol, relaxed in VASP, given its energies by single points in our DFT code, corrected for its size, and set against HSE06's band edges", "program": "VASP 6.6.1 for the supercells' structures, with our DFT code for their energies, our DFT code for the band edges and the permittivity, and pydefect 0.10.1 for the correction", "known_error": "Twenty-four acceptors' levels were 0.26 eV from measured ones on average, and mostly too deep; formation energies were 0.5 eV off for Schottky and Frenkel pairs, nearly all in halides, and a like calculation of neutral oxygen vacancies was 0.8 eV off. All those tests but the oxygen vacancies' had VASP's energies for the supercells, and not our DFT code's. The cells weren't relaxed again in our DFT code, which would usually change the energies only slightly. A capture's relaxation and emission peak are more sensitive to that."}, "notes": ["Charges from +1 to −1 were calculated, in a supercell of 56 atoms whose images lie 11.6 Å apart. There, at one mean-value k-point, away from Γ, VASP relaxed ten defect structures with PBEsol, and then, with r²SCAN, the best at each charge that the defect held. A relaxation stops, often at its first step in the second functional, once it is predicted to gain under 4 meV more in the first or 8 meV in the second, and that gain is counted. One that runs out of steps may have up to 50 meV left. The size correction (after Kumagai and Oba) uses a static permittivity of 53 to 56 by axis.", "N₂ and O₂ are taken as no richer than at 1000 K and 1 bar, and all else is at 0 K.", "Each charge's spin was chosen at a k-point that splits degenerate levels, and in PBEsol unless another came close there, so a higher one may be the true one. Only the nearest neighbours are listed, so longer bonds may be left out."], "structure": {"cell": {"a": 4.107, "c": 9.167}, "sites": [["Ba", "1a", 0, 0, 0], ["Ba", "2h", 0.5, 0.5, 0.2818], ["Zn", "1b", 0, 0, 0.5], ["O", "1c", 0.5, 0.5, 0], ["N", "2g", 0, 0, 0.3011]], "relaxed_in": "r²SCAN", "starting_structure": "a calculated one from the Materials Project"}, "values": {"host_band_gap_eV": 1.29, "stable_charges": [1, 0, -1], "transition_levels": [{"charges": "+1/0", "above_valence_band_eV": null, "below_conduction_band_eV": null}, {"charges": "0/-1", "above_valence_band_eV": 0.86, "below_conduction_band_eV": 0.44}], "formation_energy_with_fermi_level_at_valence_band_top_eV": {"+1": 2.71, "0": 3.33, "-1": 4.18}, "formation_energy_with_fermi_level_in_mid_gap_eV": 3.33, "growth_for_these_energies": {"favours_the_defect": "most", "chemical_potentials_from_elements_at_0_K_eV": {"C": -1.31, "N": -1.03}, "in_equilibrium_with": ["the phases into which the crystal would decompose, in its place", "solid Ba₂ZnN₂ from the Materials Project", "solid Ba₁₂N₇ from our own calculations", "solid BaZn₅ from the Materials Project", "solid BaCN₂ from our own calculations"]}, "unpaired_electrons": {"+1": 2, "0": 1, "-1": 0}, "capture_of_a_carrier": {"charge_before": -1, "captures": "hole", "zero_phonon_line_eV": 0.86, "relaxation_energy_eV": 0.43, "mean_phonon_energy_meV": 45, "huang_rhys_factor": 9.5, "classical_barrier_to_nonradiative_capture_eV": 0.11, "emission_peak_if_radiative_eV": 0.43, "emission_width_at_300_K_eV": 0.39}}, "ground_state": {"method": "r²SCAN", "program": "our DFT code", "energy_above_hull_meV_per_atom": 9, "magnetic_order": "none"}, "notes_on_the_results": {"notes": ["Aligned by the mean electrostatic potential, HSE06's valence-band top lies 0.48 eV below r²SCAN's, and its conduction-band bottom 0.21 eV above r²SCAN's, whose gap is 0.60 eV with the supercell's settings. Unless it is said below, a deep level stays put while those edges move, so its depth changes by that edge's shift.", "The formation energies and levels are from single points in our DFT code with r²SCAN, at the same k-point, on the structures that VASP relaxed: the perfect cell's and the defect's at charges of +1, 0 and −1. The elements' energies are our DFT code's too, as the chemical potentials are. The structures, the spins, the orbitals that decide which states count and the relaxation that follows a capture are VASP's. So are r²SCAN's own gap and band edges above.", "At a charge of −1, it has 1 Zn at 1.83 Å, where N had 1 Zn at 1.82 Å, and lies 0.3 Å off the site. At a charge of 0, with one unpaired electron and 55% of the atoms' spin on one C, it has 1 Zn at 1.86 Å, where N had 1 Zn at 1.82 Å. At a charge of +1, with two unpaired electrons and 49% of the atoms' spin on one C, it has 1 Zn at 1.87 Å, where N had 1 Zn at 1.82 Å.", "These energies put the crystal 9 meV per atom above its competing phases of other formulas, which is within the functional's error, so it is taken as level with them, which narrows the chemical potentials' range or fixes them.", "At a charge of −1 the defect can capture a hole from the valence-band top, which frees 0.86 eV. The atoms then move, by 2.5 amu^½ Å in mass-weighted distance, and give 0.43 eV to phonons, so the emission peaks at 0.43 eV. Of that relaxation, 0.27 eV is the correction for the cell's size, mostly for the ions' polarisation beyond it. The motion and its forces are only those within the cell. By the forces that set off that motion, the phonons' mean energy is 45 meV, and so the Huang–Rhys factor is 9.5. That makes the band 0.33 eV wide at half its height in the cold, and 0.39 eV at 300 K. The two states' parabolas cross 0.11 eV up, which is the classical barrier to capture without light. Any error in HSE06's gap passes into these energies. Stiff modes rule the phonons' mean energy, so the Huang–Rhys factor is a lower bound. In our tests in GaN, this method's emission peaks were 0.15 to 0.9 eV too low.", "With two or more holes, this defect may have a lower structure than the search found, since the atoms around it can then bond or move in more ways than were tried. So the values that this is likeliest to change aren't given, and the others are for the structures that were found.", "The remaining notes are on the crystal's structure and ground state.", "At its size, the gap in r²SCAN is typically 20 to 40% too narrow, by our tests, and can be under half the real one."]}, "run_times": {"this_property": ["Our DFT code, r²SCAN single point (7 atoms, 64 k-points): 7 s on 4 vCPUs (Intel Xeon).", "Our DFT code, HSE06 single point with band energies (7 atoms, 147 k-points, bands at 2 k-points): 57 s on 16 vCPUs (Intel Xeon).", "Our DFT code, r²SCAN single point with band energies (7 atoms, 128 k-points, bands at 4 k-points): 9 s on 4 vCPUs (Intel Xeon).", "Our DFT code, r²SCAN DFPT Γ-point phonons, permittivity and Born charges with their ground state (7 atoms, 256 k-points, further k-points of its own for the field's response): 50 s on 16 vCPUs (AMD EPYC).", "Our DFT code, r²SCAN DFPT Γ-point phonons with their ground state (7 atoms, 968 k-points): 51 s on 16 vCPUs (AMD EPYC).", "pydefect, finite-size charge corrections, 12 runs: 2 to 3 s each on 4 vCPUs (AMD EPYC), summing to 26 s.", "Our DFT code, r²SCAN single point, 4 runs (56 atoms, 1 k-point): from 16 s (charged cell) to 75 s on 4 vCPUs (Intel Xeon), summing to 3.1 min.", "Its runs, timed or not, include those on the perfect crystal, and any on an element, but not those behind its hull of competing phases."]}}